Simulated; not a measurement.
{"material": "amorphous Ta₅₈Y₃₁Hf₁₁ oxide", "nominal_atomic_percent": {"Hf": 3.51, "O": 68.1, "Ta": 18.5, "Y": 9.89}, "how_its_cells_were_made": "The learned potential PET-MAD-S 1.6 cooled 6 melts of about 99 atoms (starting temperature 4000 to 4500 K) at 89 to 99 K/ps, with its pressure corrected to DFT's, to 45% of their starting temperature, and then to 300 K in a few ps. VASP, in r²SCAN+rVV10 without spin, then relaxed each glass's atoms and volume at 0 K. Springs kept the hot anions from pairing. So fast a quench leaves more disorder than a real glass has, and the composition may really crystallise or unmix.", "cell": "Number 5 of 6. One cell's values scatter about the glass's.", "atoms_in_the_cell": {"Hf": 3, "O": 66, "Ta": 18, "Y": 10}, "structure": {"method": "A learned potential's quench, last relaxed in r²SCAN+rVV10 by our DFT code.", "cubic_cell_side_angstrom": 10.937, "positions_angstrom": {"Hf": [[8.12, 2.6, 5.5], [9.3, 9.85, 9.12], [9.54, 6.03, 4.78]], "O": [[10.65, 2.13, 9.43], [8.79, 1.81, 7.25], [7.52, 8.91, 9.63], [2.29, 5.28, 6.38], [2.18, 8.98, 4.85], [10.29, 6.15, 6.76], [2.08, 6.35, 3.67], [6.9, 3.7, 6.97], [10.38, 0.62, 1.47], [0.88, 0.02, 6.85], [9.63, 6.21, 2.76], [9.62, 6.3, 10.71], [8.01, 7.33, 5.34], [0.06, 4.58, 5.05], [4.87, 8.35, 10.04], [5.28, 9.55, 1.81], [9.75, 1.85, 4.25], [4.37, 2.25, 10.63], [0.32, 10.63, 9.34], [8.26, 4.59, 5.16], [9.64, 4.28, 8.42], [0.84, 5.82, 8.68], [4.25, 3.14, 7.91], [8.67, 3.1, 0.0], [8.96, 9.14, 2.47], [6.09, 9.38, 4.77], [10.78, 7.77, 4.79], [3.22, 10.34, 10.88], [5.05, 6.61, 7.87], [6.76, 2.46, 9.21], [6.35, 8.71, 7.19], [8.31, 10.63, 4.65], [6.42, 6.13, 10.31], [7.17, 2.62, 3.69], [6.6, 5.62, 3.14], [9.7, 9.06, 0.08], [7.53, 7.44, 1.32], [1.88, 3.14, 0.16], [2.63, 1.19, 8.97], [2.6, 8.43, 7.44], [2.59, 9.06, 2.36], [1.52, 1.16, 4.68], [1.63, 3.41, 8.37], [4.46, 6.73, 5.2], [2.34, 0.74, 2.08], [3.99, 4.69, 2.84], [4.99, 2.16, 2.55], [0.62, 3.14, 2.62], [0.37, 2.68, 6.57], [5.09, 0.43, 8.12], [5.95, 0.21, 10.77], [3.98, 10.84, 4.51], [8.56, 0.65, 9.72], [7.72, 0.54, 2.07], [0.32, 10.07, 3.45], [5.09, 4.21, 5.06], [0.39, 7.95, 1.75], [2.43, 3.49, 4.42], [4.53, 6.88, 1.39], [2.28, 8.02, 10.83], [10.4, 8.05, 8.6], [6.36, 1.45, 5.84], [6.11, 4.14, 1.23], [9.05, 9.63, 7.08], [3.57, 5.09, 9.93], [7.91, 6.54, 8.15]], "Ta": [[6.18, 6.06, 1.25], [0.66, 4.63, 7.09], [8.79, 2.52, 9.01], [4.36, 0.48, 9.87], [3.88, 8.64, 0.88], [3.07, 3.41, 9.6], [2.32, 10.76, 3.69], [9.51, 7.43, 1.31], [6.31, 7.52, 8.97], [7.65, 9.12, 5.83], [9.74, 6.28, 8.77], [9.47, 10.86, 3.04], [5.79, 3.85, 3.27], [5.8, 2.24, 7.55], [1.19, 7.97, 3.5], [0.55, 2.77, 4.48], [0.94, 1.28, 8.16], [3.35, 5.22, 4.67]], "Y": [[0.92, 9.87, 0.47], [2.87, 6.98, 9.0], [2.87, 2.9, 2.12], [6.03, 0.42, 3.76], [6.75, 2.13, 0.57], [6.42, 5.74, 6.2], [4.24, 8.82, 5.96], [10.67, 2.63, 0.7], [0.59, 8.83, 6.74], [7.27, 9.67, 0.82]]}}, "density": {"method": "The volume that VASP's r²SCAN+rVV10 gave after the learned potential's quench.", "known_error": "It was 4% from the measured density (root mean square) in 45 oxide glasses and dense films.", "g_per_cm3": 7.28}, "thermal_conductivity": {"method": "Calculated by the harmonic theory of Allen and Feldman, in r²SCAN+rVV10 without spin, by our plane-wave PAW DFT code. That relaxed the cell's atoms again at its volume, to 0.003 eV/Å, and found its force constants by perturbation theory, at 500 eV and Γ. They were interpolated to 4×4×4 wavevectors, with the long-ranged forces of the Born charges. A mode's diffusivity sums its couplings to the others by the heat flux, and we gave that sum's delta function a Gaussian's standard deviation of 1.1 meV, which is four spacings of the lower half of the modes. The modes have Bose–Einstein statistics, and the structure is frozen at every temperature. Anharmonicity, the long free paths of sound waves, any electrons' heat and a film's interfaces are left out.", "known_error": "It usually reads low, and it failed its check on films. For about 55 bulk oxide glasses at room temperature, it gave a median 0.8 of the measured value, and 0.65 to 1.1 for eight in ten. About a quarter of those were measured as diffusivities, which we multiplied by our own heat capacities. For 19 oxide and nitride films the median was 0.8 too, but that range was 0.5 to 1.6, and it predicted the changes between one laboratory's films no better than assuming none. In–Zn and In–Ga–Zn oxides read 0.45 to 0.75, and no oxide of Hf or Zr could be checked. Other temperatures are nearly unchecked, and the cold values can be much lower still, as Si₃N₄'s was at 100 K.", "cautions": ["Some of these results are doubtful; see the notes after them."], "at_300_k_w_per_m_k": 0.791, "along_x_y_and_z_at_300_k_w_per_m_k": [0.829, 0.78, 0.766], "by_temperature_w_per_m_k": {"100 K": 0.41, "150 K": 0.553, "200 K": 0.659, "250 K": 0.736, "300 K": 0.791, "400 K": 0.863, "500 K": 0.903, "600 K": 0.928}, "notes_on_the_results": {"cautions": ["In this cell, some interpolated modes away from Γ are imaginary, and are left out."]}}, "dielectric_response": {"method": "Perturbation theory in r²SCAN+rVV10 by our DFT code, on a shifted 2×2×2 mesh, with the ions' part from the harmonic modes at Γ. One soft mode can dominate that part in a cell.", "known_error": "These weren't themselves checked against measurements. In 356 oxide cells both constants were a median 2% above those of a method in VASP, whose static constant erred by about 25% against measured oxides. That one was 1.6 to 1.8 times too high for five of nine films with much La or Zr, and only 0.4 to 0.6 of the four highest measured constants, those of Nb₂O₅, SrTa₂O₆, LaLuO₃ and a bismuth borate.", "electronic_dielectric_constant": 4.27, "static_dielectric_constant": 27.3, "mean_born_charges_e": {"Hf": 5.5, "O": -2.52, "Ta": 6.1, "Y": 4.02}}, "run_times": ["r²SCAN+rVV10 relaxation, perturbation theory with a field and Allen–Feldman sums in our DFT code (97 atoms): 614 s on 16 vCPUs (AMD EPYC)."]}